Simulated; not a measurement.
{"series": "Guests making the same hops into vacancies of amorphous Mo₂C, in which only the guest changes", "guest": "Au", "host": "amorphous Mo₂C", "what": "One Au atom on a site of Mo, hopping into a vacancy of that site's element beside it. A real glass needn't diffuse by vacancies, which can close up, above all when it's warm.", "method": "Plane-wave PAW DFT in our DFT code, in neutral cells at the host's own lattice, with a Gaussian smearing of 0.1 eV and no vibrational terms. r²SCAN relaxed the atoms to about 0.025 eV/Å, and ran climbing-image elastic bands to 0.06, at the one k-point (¼, ¼, ¼) and without the program's default test that a top has only one unstable direction. Its energies are single points with a search for lower electronic states, on a shifted 2×2×2 mesh, with a smooth cutoff centred on 510 eV, and are extrapolated to no smearing. PBEsol and RPBE have the same structures, scaled to the host's volume in that functional, with no relaxation or search of their own, so a very low barrier can come out negative. They start from r²SCAN's state, or for a foreign guest from V to Ni afresh, with a moment on it.", "search": "The learned potential PET-MAD-S 1.6 tried 24 random vacancies, each with up to three of its nearest like atoms. 24 stayed open at both ends of a hop with a barrier, and each took its easiest such hop. r²SCAN ran 12 of them for the host's own atom, and these are among those that it confirmed. So they aren't a fair sample of all its sites, and probably favour that atom over a guest. A guest starts from that atom's band. The potential also relaxed three bowed paths for it, and r²SCAN ran the lowest that went another way, if that was about as low. Other neighbours' hops, and the vacancy's way back round the guest, weren't tried.", "definitions": "The substitution energy is that of exchanging a host atom for the guest, with both elements as reservoirs. It and the binding count from any lower state to which the host relaxed once its atom was put back (host_settled_by_eV). A vacancy's formation energy is against its own element too. The binding is positive where the guest makes the vacancy cheaper to form. The barrier is the path's top over its start. The activation over the host's own atom is the guest's barrier, less that atom's on the same hop and less the binding. An element's reference is its crystal, relaxed in each functional: face-centred cubic Au; body-centred cubic Mo. A rate is (kT/h) exp(−barrier/kT), with that prefactor assumed, for a guest that is already at the start. It ignores the hop back, and so is no rate of diffusion. Neighbours lie within 0.45 Å of the sum of the two covalent radii. Charges and volumes are Bader's, and are null where the program warned of unstable basins at or beside the guest, and for Be, whose charges proved erratic. Moments are Hirshfeld's, and in a host that is otherwise no magnet a small one on the cell alone may be an artefact. atoms_near lists those within 3.6 Å of the guest, by their x, y and z from it in Å. band is at the one k-point, and gives each image's distance of the guest from its start in Å, and its energy in eV. Of the other bands, an unfinished one was usually stopped as too high, so its top is no saddle, and one to no well ends under 0.05 eV below its top. band's_warnings are the program's own codes. estimated_change_at_a_relaxed_volume_eV comes from the pressures and the bulk modulus, and isn't included in any value.", "lab_check": "This sort of host hasn't been checked. In metallic glasses, changes between guests in the main method's mean activation over the host's own atom missed those in measured activation energies of diffusion by 105% of their size.", "known_errors": "Sites differ, and one guest's barriers in one host scatter by a median 60% of their mean. A missed path leaves a barrier too high. Twice as many bowed paths from another seed moved 48 barriers by a mean of 0.000 eV (0.0% of their mean size). Going from the one k-point to the mesh moved 1309 barriers of voids and vacancies by a mean of 0.05 eV (5% of their mean size), and a 3×3×3 mesh then moved 16 voids' barriers by a mean of 0.02 eV (1% of their mean size). VASP's r²SCAN, on the same structures, differed from 23 barriers by a mean of 0.005 eV (0.5% of their mean size). The test of a top's order left 13 voids' barriers unchanged, 12 of them in metallic glasses. Three more, in trial cells of nitrides, gave no comparison, as the repeat found a lower start. No larger cell was tried.", "the_host": {"cells": "3 periodic cells with no surface, chosen from four or five for a low energy and no strong Bragg peak, though so small a cell can be partly ordered or demixed. Learned potentials quenched them from the melt (NEP89, under 1 GPa, at about 40 and 200 K/ps). The learned PET-MAD-S 1.6 annealed each briefly and kept whichever of 470 or more local disturbances, swaps of unlike atoms among them, lowered it, and r²SCAN relaxed it to about zero stress. Such a glass can still settle further, and a deposited film can be more porous, less pure or crystalline.", "atoms_in_a_cell": {"C": 36, "Mo": 72}, "in_r²SCAN_without_spin": {"density_g_cm3": 9.02, "one_cell's_rough_bulk_modulus_GPa": 280, "states_at_the_Fermi_level_per_eV_and_atom": 0.53, "mean_Bader_charges_e": {"C": -1.48, "Mo": 0.74}}}, "over_the_hops": {"on_Mo_sites": {"substitution_energy_eV": {"count": 4, "mean": {"r²SCAN": 1.3, "PBEsol": 1.25, "RPBE": 1.31}, "r²SCAN's_range": [0.73, 2.08], "r²SCAN's_standard_error": 0.32, "methods'_agreement_beyond_0.05_eV": {"on_each_member's_sign": {"agree": 4, "disagree": 0}, "on_each_pair's_order": {"agree": 6, "disagree": 0}}}, "binding_to_the_vacancy_eV": {"count": 4, "mean": {"r²SCAN": 0.38, "PBEsol": 0.39, "RPBE": 0.37}, "r²SCAN's_range": [0.08, 0.75], "r²SCAN's_standard_error": 0.14, "methods'_agreement_beyond_0.05_eV": {"on_each_member's_sign": {"agree": 4, "disagree": 0}, "on_each_pair's_order": {"agree": 5, "disagree": 0, "too_close_to_tell": 1}}}, "barrier_eV": {"count": 3, "mean": {"r²SCAN": 0.26, "PBEsol": 0.24, "RPBE": 0.22}, "r²SCAN's_range": [0.2, 0.31], "r²SCAN's_standard_error": 0.03, "methods'_agreement_beyond_0.05_eV": {"on_each_member's_sign": {"agree": 3, "disagree": 0}, "on_each_pair's_order": {"agree": 2, "disagree": 0, "too_close_to_tell": 1}}}, "activation_over_the_host's_own_atom_eV": {"count": 3, "mean": {"r²SCAN": -1.17, "PBEsol": -1.14, "RPBE": -1.15}, "r²SCAN's_range": [-1.59, -0.52], "r²SCAN's_standard_error": 0.33, "methods'_agreement_beyond_0.05_eV": {"on_each_member's_sign": {"agree": 3, "disagree": 0}, "on_each_pair's_order": {"agree": 3, "disagree": 0}}}}}, "hops": [{"hop": 1, "cell": 1, "between_sites_of": "Mo", "no_barrier": "From both sites the guest relaxed to within 1 Å of one place, so it makes no hop between them.", "substitution_energy_eV": {"r²SCAN": 0.84, "PBEsol": 0.71, "RPBE": 0.83}, "binding_to_the_vacancy_eV": {"r²SCAN": 0.38, "PBEsol": 0.38, "RPBE": 0.35}, "barrier_of_the_host's_own_atom_eV": {"r²SCAN": 0.32, "PBEsol": 0.25, "RPBE": 0.34}, "vacancy's_formation_energy_with_no_guest_eV": {"r²SCAN": 1.56, "PBEsol": 1.97, "RPBE": 1.5}, "in_r²SCAN": {"with_no_vacancy": {"distance_from_the_site_Å": 0.3, "neighbours": {"C": {"count": 1, "shortest_Å": 2.46, "mean_Å": 2.46}, "Mo": {"count": 9, "shortest_Å": 2.62, "mean_Å": 2.78}}, "charge_e": -0.95, "volume_Å³": 19.0, "moment_μB": 0.0}, "at_the_start": {"neighbours": {"C": {"count": 1, "shortest_Å": 2.19, "mean_Å": 2.19}, "Mo": {"count": 8, "shortest_Å": 2.72, "mean_Å": 2.83}}, "charge_e": -0.71, "volume_Å³": 20.7, "moment_μB": 0.0, "atoms_near": "C 0.89 0.90 1.79; Mo -0.03 1.74 -2.08; Mo 2.10 -1.76 -0.07; Mo -1.62 -0.62 -2.13; Mo 0.52 -1.30 2.41; Mo 1.93 2.07 -0.02; Mo -0.74 -2.74 0.24; C -2.36 -1.56 -0.43; Mo 1.79 -0.36 -2.31; Mo -2.44 -0.80 1.66; C -1.54 2.74 -0.97; Mo 2.80 0.20 1.94"}}}, {"hop": 2, "cell": 1, "between_sites_of": "Mo", "doubts": ["Some of these results are doubtful; see the notes after them."], "barrier_eV": {"r²SCAN": 0.27, "PBEsol": 0.29, "RPBE": 0.29}, "end_over_start_eV": {"r²SCAN": 0.27, "PBEsol": 0.3, "RPBE": 0.29}, "substitution_energy_eV": {"r²SCAN": 2.08, "PBEsol": 2.18, "RPBE": 2.14}, "binding_to_the_vacancy_eV": {"r²SCAN": 0.3, "PBEsol": 0.42, "RPBE": 0.33}, "activation_over_the_host's_own_atom_eV": {"r²SCAN": -1.59, "PBEsol": -1.69, "RPBE": -1.61}, "barrier_of_the_host's_own_atom_eV": {"r²SCAN": 1.57, "PBEsol": 1.57, "RPBE": 1.57}, "vacancy's_formation_energy_with_no_guest_eV": {"r²SCAN": 2.3, "PBEsol": 2.8, "RPBE": 2.22}, "log10_of_the_hop's_rate_per_s": {"100 °C": {"r²SCAN": 9.2, "PBEsol": 8.9, "RPBE": 9.0, "spread": 0.3}, "400 °C": {"r²SCAN": 11.1, "PBEsol": 10.9, "RPBE": 11.0, "spread": 0.2}}, "in_r²SCAN": {"with_no_vacancy": {"distance_from_the_site_Å": 0.3, "neighbours": {"C": {"count": 1, "shortest_Å": 2.34, "mean_Å": 2.34}, "Mo": {"count": 11, "shortest_Å": 2.74, "mean_Å": 2.91}}, "charge_e": -0.69, "volume_Å³": 18.2, "moment_μB": 0.0}, "at_the_start": {"neighbours": {"C": {"count": 2, "shortest_Å": 2.34, "mean_Å": 2.36}, "Mo": {"count": 8, "shortest_Å": 2.72, "mean_Å": 2.9}}, "charge_e": -0.36, "volume_Å³": 19.1, "moment_μB": 0.0, "atoms_near": "C -1.58 1.66 -0.48; C 1.61 -0.50 1.69; Mo -2.31 -0.27 -1.42; Mo 2.75 0.24 0.04; C -1.25 -0.35 2.48; C -0.67 -1.50 -2.27; Mo -1.38 1.80 1.72; Mo -1.00 -2.64 -0.43; Mo 1.21 2.44 0.93; Mo 1.60 -2.44 0.48; Mo 1.50 -1.52 -2.07; C 2.29 2.10 -0.79; Mo -2.97 -0.34 1.21; Mo 0.48 0.90 3.34; Mo 0.53 -1.76 3.03"}, "at_the_top": {"neighbours": {"C": {"count": 2, "shortest_Å": 2.26, "mean_Å": 2.31}, "Mo": {"count": 10, "shortest_Å": 2.84, "mean_Å": 3.04}}, "charge_e": -0.28, "volume_Å³": 19.4, "moment_μB": 0.0, "atoms_near": "C -1.92 0.46 1.12; C 2.00 1.00 0.77; C -1.00 0.60 -2.31; Mo -2.50 -1.34 0.12; Mo 1.12 -2.56 -0.56; Mo 0.89 1.34 2.45; Mo 2.37 -0.96 1.52; C -1.01 -2.72 -0.77; Mo -1.20 -1.45 -2.40; Mo 2.82 0.63 -1.13; Mo -2.67 1.10 -1.16; Mo 1.35 2.83 -0.03; Mo 0.88 -0.01 -3.08; Mo -1.47 2.70 1.04; Mo -0.58 2.63 -2.02; C 3.02 -1.57 -0.36; C 1.62 2.08 -2.20"}, "moving_most_across_the_top": "C, 2.3 Å from the guest", "at_the_end": {"neighbours": {"C": {"count": 2, "shortest_Å": 2.27, "mean_Å": 2.31}, "Mo": {"count": 10, "shortest_Å": 2.82, "mean_Å": 3.03}}, "charge_e": -0.28, "volume_Å³": 19.2, "moment_μB": 0.0}, "jump_Å": 1.96, "neighbours_left_behind": 5, "other_atoms_that_moved_over_1_Å": [], "band": [[0.0, 0.0], [0.1, 0.12], [0.5, 0.16], [0.9, 0.23], [1.5, 0.22], [1.9, 0.12], [1.9, 0.28], [2.0, 0.23]], "moved_with_spin": false, "rise_in_the_cell's_pressure_from_start_to_top_GPa": -0.17, "estimated_change_at_a_relaxed_volume_eV": {"barrier": 0.0}}, "notes_on_the_results": {"doubts": ["The end lies under 0.05 eV below the top, on the band or in the single points, so the guest may fall straight back.", "At the start, a host atom lies over 1 Å from its place in the hop of the host's own atom.", "At the end, a host atom lies over 1 Å from its place in the hop of the host's own atom."]}}, {"hop": 3, "cell": 2, "between_sites_of": "Mo", "barrier_eV": {"r²SCAN": 0.2, "PBEsol": 0.12, "RPBE": 0.13}, "end_over_start_eV": {"r²SCAN": -0.11, "PBEsol": -0.08, "RPBE": -0.09}, "substitution_energy_eV": {"r²SCAN": 0.73, "PBEsol": 0.64, "RPBE": 0.73}, "binding_to_the_vacancy_eV": {"r²SCAN": 0.75, "PBEsol": 0.69, "RPBE": 0.7}, "activation_over_the_host's_own_atom_eV": {"r²SCAN": -1.4, "PBEsol": -1.25, "RPBE": -1.35}, "barrier_of_the_host's_own_atom_eV": {"r²SCAN": 0.85, "PBEsol": 0.68, "RPBE": 0.78}, "vacancy's_formation_energy_with_no_guest_eV": {"r²SCAN": 2.46, "PBEsol": 2.88, "RPBE": 2.36}, "log10_of_the_hop's_rate_per_s": {"100 °C": {"r²SCAN": 10.2, "PBEsol": 11.2, "RPBE": 11.2, "spread": 1.0}, "400 °C": {"r²SCAN": 11.7, "PBEsol": 12.2, "RPBE": 12.2, "spread": 0.5}}, "in_r²SCAN": {"with_no_vacancy": {"distance_from_the_site_Å": 0.2, "neighbours": {"C": {"count": 1, "shortest_Å": 2.34, "mean_Å": 2.34}, "Mo": {"count": 10, "shortest_Å": 2.62, "mean_Å": 2.86}}, "charge_e": -0.79, "volume_Å³": 18.8, "moment_μB": 0.0}, "at_the_start": {"neighbours": {"C": {"count": 1, "shortest_Å": 2.41, "mean_Å": 2.41}, "Mo": {"count": 9, "shortest_Å": 2.61, "mean_Å": 2.91}}, "charge_e": -0.66, "volume_Å³": 21.0, "moment_μB": 0.0, "atoms_near": "C 2.35 0.42 0.30; Mo -2.49 -0.01 0.77; Mo 2.15 -1.76 -0.07; Mo -1.76 0.47 -2.14; C -0.22 0.17 2.80; Mo 2.04 0.08 -2.00; Mo 0.14 2.58 -1.23; Mo 1.70 -0.47 2.27; Mo -0.92 -1.84 2.03; C 0.26 1.17 -2.74; Mo 1.79 2.20 1.48; C -2.97 -0.83 -0.99; Mo -0.78 2.24 2.30; C 0.24 3.44 0.80"}, "at_the_top": {"neighbours": {"Mo": {"count": 8, "shortest_Å": 2.62, "mean_Å": 2.9}}, "charge_e": -0.63, "volume_Å³": 21.3, "moment_μB": 0.0, "atoms_near": "Mo -2.31 0.61 1.06; Mo 2.36 -1.21 0.22; C 2.50 0.98 0.55; Mo -1.71 1.12 -1.89; Mo -0.86 -1.30 2.35; Mo 2.13 0.64 -1.75; C -2.85 -0.20 -0.71; C 0.35 1.74 -2.45; Mo 1.72 0.13 2.49; C -0.19 0.76 3.02; Mo 0.22 3.09 -0.90; Mo 0.28 -3.24 0.26; C -1.41 -0.61 -3.02; C -0.23 -2.93 -1.76"}, "moving_most_across_the_top": "the guest", "at_the_end": {"neighbours": {"C": {"count": 1, "shortest_Å": 2.52, "mean_Å": 2.52}, "Mo": {"count": 7, "shortest_Å": 2.68, "mean_Å": 2.86}}, "charge_e": -0.53, "volume_Å³": 20.5, "moment_μB": 0.0}, "jump_Å": 1.54, "neighbours_left_behind": 5, "other_atoms_that_moved_over_1_Å": [], "band": [[0.0, 0.0], [0.0, 0.01], [0.4, 0.13], [0.6, 0.16], [0.9, 0.09], [1.2, -0.04], [1.4, -0.12], [1.5, -0.15], [1.5, -0.17]], "moved_with_spin": false, "rise_in_the_cell's_pressure_from_start_to_top_GPa": -0.28, "estimated_change_at_a_relaxed_volume_eV": {"barrier": 0.0}}}, {"hop": 4, "cell": 3, "between_sites_of": "Mo", "barrier_eV": {"r²SCAN": 0.31, "PBEsol": 0.3, "RPBE": 0.24}, "end_over_start_eV": {"r²SCAN": -0.5, "PBEsol": -0.58, "RPBE": -0.5}, "substitution_energy_eV": {"r²SCAN": 1.55, "PBEsol": 1.47, "RPBE": 1.55}, "binding_to_the_vacancy_eV": {"r²SCAN": 0.08, "PBEsol": 0.06, "RPBE": 0.12}, "activation_over_the_host's_own_atom_eV": {"r²SCAN": -0.52, "PBEsol": -0.47, "RPBE": -0.49}, "barrier_of_the_host's_own_atom_eV": {"r²SCAN": 0.75, "PBEsol": 0.71, "RPBE": 0.61}, "vacancy's_formation_energy_with_no_guest_eV": {"r²SCAN": 1.33, "PBEsol": 1.71, "RPBE": 1.27}, "log10_of_the_hop's_rate_per_s": {"100 °C": {"r²SCAN": 8.7, "PBEsol": 8.8, "RPBE": 9.7, "spread": 1.0}, "400 °C": {"r²SCAN": 10.8, "PBEsol": 10.9, "RPBE": 11.4, "spread": 0.6}}, "in_r²SCAN": {"with_no_vacancy": {"distance_from_the_site_Å": 0.4, "neighbours": {"C": {"count": 1, "shortest_Å": 2.51, "mean_Å": 2.51}, "Mo": {"count": 10, "shortest_Å": 2.61, "mean_Å": 2.81}}, "charge_e": -0.87, "volume_Å³": 18.0, "moment_μB": 0.0}, "at_the_start": {"neighbours": {"C": {"count": 1, "shortest_Å": 2.53, "mean_Å": 2.53}, "Mo": {"count": 9, "shortest_Å": 2.62, "mean_Å": 2.8}}, "charge_e": -0.81, "volume_Å³": 18.8, "moment_μB": 0.0, "atoms_near": "C 1.21 2.18 0.38; C -0.81 0.60 2.41; Mo 1.55 -2.01 0.62; Mo -2.42 0.55 1.01; Mo -1.50 -0.06 -2.23; Mo -0.46 2.36 -1.21; Mo 2.68 0.56 0.01; Mo -1.64 -2.24 -0.41; C 2.29 -1.08 -1.23; Mo 0.61 -2.10 -1.96; Mo -0.80 -1.42 2.46; Mo 1.62 0.47 -2.65; C -2.57 -1.55 1.37"}, "at_the_top": {"neighbours": {"C": {"count": 2, "shortest_Å": 2.09, "mean_Å": 2.11}, "Mo": {"count": 6, "shortest_Å": 2.69, "mean_Å": 2.8}}, "charge_e": -0.43, "volume_Å³": 19.8, "moment_μB": 0.0, "atoms_near": "C 1.08 1.69 -0.60; C -1.31 0.00 1.69; Mo 1.10 -2.45 -0.15; Mo 2.55 0.05 -0.98; Mo -2.75 -0.13 0.13; Mo -0.74 1.74 -2.05; Mo -1.15 -2.05 1.66; Mo -1.24 2.10 1.64; C 1.87 -1.55 -2.00; Mo 2.36 2.20 0.99; Mo -1.62 -0.66 -2.94; Mo -1.87 -2.83 -1.18"}, "moving_most_across_the_top": "the guest", "at_the_end": {"neighbours": {"C": {"count": 2, "shortest_Å": 2.22, "mean_Å": 2.36}, "Mo": {"count": 8, "shortest_Å": 2.71, "mean_Å": 2.83}}, "charge_e": -0.59, "volume_Å³": 18.8, "moment_μB": 0.0}, "jump_Å": 2.61, "neighbours_left_behind": 6, "other_atoms_that_moved_over_1_Å": [], "band": [[0.0, 0.0], [0.2, 0.06], [0.6, 0.19], [1.1, 0.28], [1.7, 0.15], [2.2, -0.31], [2.6, -0.49]], "moved_with_spin": false, "rise_in_the_cell's_pressure_from_start_to_top_GPa": 0.24, "estimated_change_at_a_relaxed_volume_eV": {"barrier": 0.0}}}], "run_times": ["r²SCAN relaxations and elastic bands in our DFT code, for a hop into a vacancy, 4 runs (107 atoms): 26 to 34 s each on one H200.", "searches for lower electronic states, and single points in r²SCAN, PBEsol and RPBE, in our DFT code, 5 runs (107 to 108 atoms): 27 to 96 s each on one H200.", "a search for paths on the learned potential PET-MAD-S 1.6, 4 runs (107 atoms): 62 to 645 s each on 4 vCPUs (AMD EPYC).", "r²SCAN relaxations and elastic bands in our DFT code, for a hop into a vacancy, 4 runs (107 atoms): 16 to 46 s each on one H100.", "searches for lower electronic states, and single points in r²SCAN, PBEsol and RPBE, in our DFT code, 10 runs (107 to 108 atoms): 29 to 87 s each on one H100.", "r²SCAN relaxations in our DFT code, of a guest on the host's site, 4 runs (108 atoms): 133 to 225 s each on 8 vCPUs (AMD EPYC 9755).", "r²SCAN relaxation of an element's crystal in our DFT code, 2 runs (1 atoms): 7 to 9 s each on 8 vCPUs (AMD EPYC).", "PBEsol relaxation of an element's crystal in our DFT code, 2 runs (1 atoms): 7 s each on 8 vCPUs (AMD EPYC).", "RPBE relaxation of an element's crystal in our DFT code, 2 runs (1 atoms): 6 to 7 s each on 8 vCPUs (AMD EPYC)."]}